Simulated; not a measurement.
{"conductor": "NiSi (MnP type)", "space_group": "Pnma", "boundary": "(011) twin boundary", "disorientation_deg": 62, "guest": "Ti in place of Ni", "series": ["The resistance that guests add to the (011) twin boundary of NiSi (MnP type)", "The resistance that Ti adds to conductors' grain boundaries"], "method": "Landauer transmission at zero bias between two semi-infinite perfect crystals, from plane-wave PAW DFT in our DFT code, in r²SCAN, PBEsol and LAK (the meta-GGA of Lebeda, Aschebrock and Kümmel), all on one structure. The junction's potential comes from a slab of 140 atoms, with about 15 Å or more of each crystal, k-points that span 38 Å or more, a Gaussian smearing of 0.1 eV and no search for lower electronic states. Each crystal's potential comes from a bulk run of its own. The plane waves fade out smoothly around 480 eV in r²SCAN, 360 eV in PBEsol and 570 eV in LAK. The conductance per area, G, is averaged over the electrons' energies at 300 K, with the atoms at rest, and is summed over 894 inequivalent k-points in r²SCAN, which the program refined. With G₁ and G₂ the perfect crystals' ballistic conductances, the specific resistance is 1/G − (1/G₁ + 1/G₂)/2, a formula that takes the arriving electrons' directions to be randomised. 1 fΩ m² is 10⁻¹⁵ Ω m². Those sizes and methods are of the cell with 3.01 guests per nm². The clean boundary has the same cutoffs, in its own repeat.", "structure_found_by": "The clean boundary is flat, ordered and at 0 K. 854 trials on interatomic potentials, ranked by the learned potential PET-MAD, proposed its forms, at the crystal's own composition. r²SCAN relaxed the best in a periodic bicrystal, whose boundaries are about 14 Å apart, and this is the lowest that ended soundly, or the simplest that ties with it. It was then set between two perfect crystals at r²SCAN's lattice, which were held at the offset of that bicrystal's grains, and r²SCAN relaxed the 20 Å between them again, in a slab with about 7 Å or more of each. At 1.51 guests per nm², a learned potential proposed the guest's sites, r²SCAN relaxed 6 of them, and the lowest sound one was taken. Each denser cell starts from that site in a smaller repeat, with no new search, so it needn't be the lowest form at its coverage, and whether it would form wasn't calculated. Every cell was relaxed as a bicrystal with guests at one of its two boundaries, whose grains could part and slide, and then between perfect crystals as the clean one was. The guests are an ordered array, and not a random one. The dilute guest had no moment over 0.1 μB, so no cell has spin.", "tests": "On 15 ordered grain boundaries in 11 conductors, 25 Å of each crystal in the slab changed the resistance by at most 0.5%. Relaxing a region about 10 Å thicker around each of those boundaries changed its resistance by at most 2%. As a second code, SIESTA with TBtrans repeated 200 of our smaller ordered boundaries in PBEsol, on the same structures and by the same formula. Of those, 95 had a guest, and 183 were drawn at random. It gave no result on 2 more. Our DFT code's whole resistance differed from SIESTA's by a median 1.3%, and by at most 20%. In seven null tests, in which the guest was the host's own atom in a shaken supercell, the resistance came within 1.5% of the clean boundary's, and our margin for a real change is twice that. Without the refined run, what the guests add in the main method moved by a median 0.2% of the clean boundary's resistance, and by at most 3%, in 51 cells of 19 cases. A null test at copper's coherent twin was then 3.6% off, so without that run the margin is 7% at a boundary that reflects under a tenth.", "lab_check": "We found no usable measurement of what a known amount of an impurity adds to a boundary's resistance. On elemental metals' clean boundaries this method missed its lab check, as in earlier studies, since real polycrystals resisted up to several times as much.", "the_dilute_site": {"about": "In r²SCAN, PBEsol and RPBE, on r²SCAN's structures, scaled to each method's lattice, at a fixed length and at 0 K. A negative energy favours the boundary over the guest's lowest such site in the bulk. In 20 tests, twice the area moved such an energy by about 0.04 eV on average (3 to 6% of the mean size), and by 0.2 eV at most. The lab check above isn't of these energies.", "sort": "in place of Ni", "distance_from_the_boundary's_plane_A": 0.0, "segregation_energy_eV": {"r²SCAN": -0.38, "PBEsol": -0.33, "RPBE": -0.3}}, "by_coverage": [{"guests_per_nm2": 1.51, "guests'_spacing_along_their_rows_and_between_those_A": [8.3, 8.0], "doubts": ["Some of these results are doubtful; see the notes after them."], "results": {"r²SCAN": {"specific_resistance_fOhm_m2": 1.92, "conductance_per_fOhm_m2": 0.2706, "perfect_crystal's_ballistic_conductance_per_fOhm_m2": 0.562, "percent_of_channels_reflected": 51.9, "program's_estimate_of_the_k_sum's_error_in_the_conductance_percent": 0.9}, "PBEsol": {"specific_resistance_fOhm_m2": 1.89, "conductance_per_fOhm_m2": 0.2741, "perfect_crystal's_ballistic_conductance_per_fOhm_m2": 0.57, "percent_of_channels_reflected": 51.9, "program's_estimate_of_the_k_sum's_error_in_the_conductance_percent": 0.9}, "LAK": {"specific_resistance_fOhm_m2": 1.93, "conductance_per_fOhm_m2": 0.2692, "perfect_crystal's_ballistic_conductance_per_fOhm_m2": 0.559, "percent_of_channels_reflected": 51.8, "program's_estimate_of_the_k_sum's_error_in_the_conductance_percent": 0.9}}, "clean_boundary's_specific_resistance_fOhm_m2": {"r²SCAN": 1.84, "PBEsol": 1.78, "LAK": 1.89}, "added_resistance_fOhm_m2": {"r²SCAN": 0.08, "PBEsol": 0.11, "LAK": 0.04}, "added_as_percent_of_the_clean": {"r²SCAN": 4, "PBEsol": 6, "LAK": 2}, "agreement": "The change is within our margin of 3% in some of the methods.", "in_r²SCAN": {"guest's_neighbours_within_1.25_times_its_shortest_bonds_A": {"Si": [2.47, 2.47, 2.48, 2.48, 2.66, 2.66], "Ni": [2.6, 2.64, 2.64, 2.92, 2.92]}, "widening_over_the_clean_boundary_A": 0.09, "grains'_slide_from_the_start_A": 0.01, "largest_change_in_a_distance_under_3.5_A_from_the_start_A": 0.02, "guest's_Bader_charge_e": 1.31}, "notes_on_the_results": {"doubts": ["In r²SCAN and PBEsol and LAK this cell or the clean one lacks the second, refined self-consistent run, so their difference is less sure."]}}, {"guests_per_nm2": 3.01, "guests'_spacing_along_their_rows_and_between_those_A": [5.1, 6.5], "doubts": ["Some of these results are doubtful; see the notes after them."], "results": {"r²SCAN": {"specific_resistance_fOhm_m2": 1.67, "conductance_per_fOhm_m2": 0.2905, "perfect_crystal's_ballistic_conductance_per_fOhm_m2": 0.564, "percent_of_channels_reflected": 48.5, "program's_estimate_of_the_k_sum's_error_in_the_conductance_percent": 0.7}, "PBEsol": {"specific_resistance_fOhm_m2": 1.69, "conductance_per_fOhm_m2": 0.2902, "perfect_crystal's_ballistic_conductance_per_fOhm_m2": 0.571, "percent_of_channels_reflected": 49.2, "program's_estimate_of_the_k_sum's_error_in_the_conductance_percent": 0.7}, "LAK": {"specific_resistance_fOhm_m2": 1.66, "conductance_per_fOhm_m2": 0.2899, "perfect_crystal's_ballistic_conductance_per_fOhm_m2": 0.559, "percent_of_channels_reflected": 48.2, "program's_estimate_of_the_k_sum's_error_in_the_conductance_percent": 0.7}}, "clean_boundary's_specific_resistance_fOhm_m2": {"r²SCAN": 1.84, "PBEsol": 1.78, "LAK": 1.89}, "added_resistance_fOhm_m2": {"r²SCAN": -0.17, "PBEsol": -0.09, "LAK": -0.22}, "added_as_percent_of_the_clean": {"r²SCAN": -9, "PBEsol": -5, "LAK": -12}, "agreement": "All 3 methods with a value have it lower the resistance, by 5% to 12%.", "in_r²SCAN": {"guest's_neighbours_within_1.25_times_its_shortest_bonds_A": {"Si": [2.46, 2.46, 2.5, 2.5, 2.67, 2.67], "Ni": [2.52, 2.62, 2.62, 2.95, 2.96]}, "widening_over_the_clean_boundary_A": 0.18, "grains'_slide_from_the_start_A": 0.06, "largest_change_in_a_distance_under_3.5_A_from_the_start_A": 0.17, "guest's_Bader_charge_e": 1.31}, "notes_on_the_results": {"doubts": ["The methods differ by more than twofold on what the guest adds, so its size is unsettled.", "In r²SCAN and PBEsol and LAK this cell or the clean one lacks the second, refined self-consistent run, so their difference is less sure."]}}], "the_boundary": {"about": "In r²SCAN, for the clean boundary in the periodic bicrystal. A bond joins unlike atoms within 2.94 Å. An atom is disturbed if its neighbours lie, as a root mean square, over a tenth of the shortest bond from their places in either grain.", "lattice_constants_A": [5.111, 3.345, 5.569], "energy_J_m2": 0.279, "excess_volume_A3_per_A2": 0.04, "repeat's_area_A2": 33.2, "the_boundary's_plane_is": "a glide plane", "disturbed_atoms_per_nm2": 12.0, "net_bonds_missing_per_nm2": 0.0, "shortest_distances_A": {"bicrystal": {"Ni–Ni": 2.6, "Ni–Si": 2.22, "Si–Si": 2.59}, "bulk": {"Ni–Ni": 2.64, "Ni–Si": 2.26, "Si–Si": 2.65}}}, "structure_at_3.01_guests_per_nm2": {"guest's_place_among_the_atoms_between_counted_from_0": 26, "repeat_in_the_plane_A": [[5.111, 0.0, 0.0], [0.0, 6.4961, 0.0]], "lower_crystal": {"fills_the_heights_below_A": 4.323, "vectors_A": [[5.111, 0.0, 0.0], [0.0, 6.4961, 0.0], [0.0, 1.7221, 2.8673]], "atoms_A": [["Ni", -1.236, -0.569, 5.582], ["Ni", 1.241, 2.679, 5.582], ["Ni", 3.797, 2.096, 5.932], ["Ni", 1.32, -1.152, 5.932], ["Si", -0.361, 2.322, 3.845], ["Si", 0.367, 0.796, 6.713], ["Si", 2.922, -0.795, 7.668], ["Si", 2.194, 0.731, 4.801]]}, "atoms_between_A": [["Si", 2.925, 3.961, 4.803], ["Si", 2.195, 0.709, 4.802], ["Ni", 3.876, 5.91, 5.589], ["Ni", 1.244, 2.655, 5.581], ["Ni", 3.801, 2.074, 5.931], ["Ni", 1.32, 5.319, 5.922], ["Si", 0.371, 0.771, 6.718], ["Si", 4.749, 4.022, 6.712], ["Si", 2.202, 2.424, 7.665], ["Si", 2.919, 5.676, 7.67], ["Ni", 1.24, 4.373, 8.431], ["Ni", 3.874, 1.118, 8.461], ["Ni", 3.795, 3.797, 8.798], ["Ni", 1.32, 0.543, 8.807], ["Si", 0.381, 2.497, 9.565], ["Si", 4.776, 5.726, 9.597], ["Si", 2.163, 4.142, 10.535], ["Si", 2.905, 0.861, 10.551], ["Ni", 3.876, 2.822, 11.244], ["Ni", 1.242, 6.08, 11.413], ["Ni", 3.766, 5.451, 11.645], ["Ni", 1.323, 2.261, 11.667], ["Si", 4.725, 0.922, 12.38], ["Si", 0.281, 4.156, 12.472], ["Si", 3.03, 2.635, 13.334], ["Si", 2.192, 5.716, 13.504], ["Ti", 1.253, 1.287, 14.454], ["Ni", 3.81, 4.449, 14.453], ["Ni", 3.809, 0.703, 14.456], ["Ni", 1.254, 3.805, 14.458], ["Si", 0.315, 5.717, 15.409], ["Si", 4.587, 2.637, 15.576], ["Si", 2.228, 4.161, 16.44], ["Si", 2.892, 0.925, 16.531], ["Ni", 1.185, 2.265, 17.242], ["Ni", 3.853, 5.456, 17.268], ["Ni", 1.265, 6.084, 17.499], ["Ni", 3.743, 2.825, 17.667], ["Si", 4.714, 0.866, 18.36], ["Si", 0.344, 4.145, 18.376], ["Si", 2.842, 5.731, 19.316], ["Si", 2.126, 2.501, 19.345], ["Ni", 1.188, 0.547, 20.105], ["Ni", 3.823, 3.801, 20.113], ["Ni", 3.745, 1.122, 20.45], ["Ni", 1.267, 4.377, 20.48], ["Si", 4.699, 5.68, 21.241], ["Si", 0.306, 2.429, 21.246], ["Si", 2.136, 0.775, 22.194], ["Si", 2.869, 4.027, 22.2], ["Ni", 1.187, 5.324, 22.99], ["Ni", 3.817, 2.078, 22.98], ["Ni", 1.263, 2.659, 23.33], ["Ni", 3.743, 5.914, 23.322], ["Si", 4.693, 3.966, 24.108], ["Si", 0.312, 0.714, 24.109]], "upper_crystal": {"fills_the_heights_above_A": 24.588, "vectors_A": [[-5.111, 0.0, 0.0], [0.0, -6.4961, 0.0], [0.0, -1.7221, 2.8673]], "atoms_A": [["Ni", 1.188, 5.349, 22.979], ["Ni", -1.289, 2.101, 22.979], ["Ni", -3.845, 2.684, 23.33], ["Ni", -1.368, 5.932, 23.33], ["Si", 0.313, 2.458, 21.243], ["Si", -0.415, 3.984, 24.11], ["Si", -2.97, 5.575, 25.066], ["Si", -2.243, 4.049, 22.199]]}}, "run_times": ["r²SCAN relaxation between two leads, in our DFT code (96 atoms): 15 s on one H200.", "r²SCAN relaxation of a bicrystal and its third vector, in our DFT code, 4 runs (80 to 160 atoms): 22 to 144 s each on 32 vCPUs (AMD EPYC).", "r²SCAN relaxation between two leads, in our DFT code, 2 runs (96 to 192 atoms): 146 to 205 s each on 32 vCPUs (AMD EPYC, AMD EPYC 9755).", "r²SCAN transmission in our DFT code, 3 runs (140 to 280 atoms): 1,222 to 11,654 s each on 32 vCPUs (AMD EPYC, Intel Xeon).", "PBEsol transmission in our DFT code, 3 runs (140 to 280 atoms): 1,301 to 4,806 s each on 32 vCPUs (AMD EPYC, AMD EPYC 9755).", "LAK transmission in our DFT code, in which at least one calculation stopped for want of memory (280 atoms): 730 s on 32 vCPUs (AMD EPYC 9755).", "LAK transmission in our DFT code, 2 runs (140 to 280 atoms): 76 to 330 s each on one H100.", "LAK transmission in our DFT code (140 atoms): 2,069 s on 32 vCPUs (AMD EPYC 9755)."]}